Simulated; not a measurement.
{"property": "capture of carriers at a defect's level", "host": "wurtzite BeO", "formula": "BeO", "space_group": "P6_3mc", "defect": "B on a site of Be", "symbol": "B_Be", "level": "(-3/-4)", "method": "Every value is calculated by DFT, and not measured, in our plane-wave PAW DFT code. Each is under its method's name: the screened hybrid HSE06; DD-r²SCAN, which is r²SCAN with a share of 1/ε∞ = 0.338 of unscreened exact exchange; the middle-range hybrid HISS; or plain r²SCAN, whose gap is too narrow. The cell has 224 sites, on r²SCAN's lattice, with one mean-value k-point and smooth cutoffs centred on 510 eV (HSE06 and HISS) and 540 eV (DD-r²SCAN and r²SCAN). Each charge's start came from a search of many sites, shapes and spins in r²SCAN and HSE06, on an earlier build. HSE06 relaxed those starts. To find two states that a downhill path joins, one charge's structure is then given the other charge and relaxed. Each method relaxed both states at those spins, and followed each along the line through the minima, with closed shells kept unpolarised. Lower electronic states were searched for at both minima's structures, and not at the other points. The points take a looser SCF tolerance than the default, which moved a test's energy by under 0.2 meV. Where the carrier leaves its orbital on the defect, the difference of the two curves is extended as a straight line. Levels have Kumagai and Oba's correction (Phys. Rev. B 89, 195205), and count from that method's own band edges. The ions beyond the cell are added, as a second vibration that a point charge displaces, to the relaxation energies, Huang–Rhys factors, light, barriers and cross-sections. Cross-sections follow Alkauskas, Yan and Van de Walle (Phys. Rev. B 90, 075202), on each method's anharmonic curves. All take HSE06's electron–phonon coupling with the bands within 26 meV of the edge, uncorrected for the cell's charge, and a point charge's Sommerfeld factor at HSE06's harmonic mean mass. That analysis is by our own code. There is no spin–orbit coupling, dispersion term, vibrational entropy or narrowing of the gap by vibrations.", "lab_check": {"result": "This kind missed most of the marks that were set before it was compared with measurements. Only its levels passed. The figures are HSE06's, mostly for Si, Ge and GaN, and no gate oxide or silicon nitride was checked.", "levels": "Passed in HSE06 and DD-r²SCAN, and missed in the other two. 55 of 57 were found, and missed by 0.13 eV on average (10% of the gap), and by up to 0.67. DD-r²SCAN's missed by 0.13, HISS's by 0.18 and r²SCAN's by 0.28. Differences within a host missed by 0.14 eV, which is 90% of their mean size, though those over 0.2 eV had the right sign in 93% of pairs. The only three in oxides (Ga₂O₃ and ZnO) were all about 0.4 eV too shallow (34 to 71% of their depth). HSE06's gaps of GaN and AlN are 8% too narrow, and the other hybrids' 5 to 16% too wide. Oxides' gaps may be further off.", "relaxation_energies": "Missed. 20 were too large by 0.17 eV on average (53% of the measured mean), as an offset and not a factor, and the other hybrids' were larger still. In GaN about 0.07 eV of that comes from how the measured ones are defined. Changes within a host were good to 28%, and those over 0.1 eV had the right sign in 96% of pairs. Ten phonon energies were 37% too low, largely as they leave out the ions beyond the cell.", "light": "Missed. All 16 energies were too low, by 0.45 eV on average (17%; DD-r²SCAN's missed by 12% and HISS's by 11%) and by up to 1.3 in ZnO, though changes over 0.2 eV within a host all had the right sign. Ten widths in GaN were within 11% on average, but their order was unreliable.", "cross_sections": "Missed badly. 30 of 44 got a value. The 16 that release under three times their relaxation energy were off by a median factor of 10, and by up to 10⁵. The other 14 were off by a median factor of about 6,000, and by up to 10¹⁰ or more, nearly all too low, as were all 7 at attractive centres.", "barriers": "Missed. The cross-sections' own had a value for only 11, which missed by 0.02 eV on average, or as much as their size. Of the 16 classical barriers on the curves, 8 were under 0.1 eV, and the rest were 0.12 to 2.3 eV. So a high barrier or a small cross-section here doesn't show that the real capture is slow."}, "known_error": "A random sample, of 69 levels of 25 defects, was repeated in HSE06 in a cell about twice as large, at one k-point. In gaps over 2 eV the levels moved by 0.3% of the gap on average, the relaxation energies by 1.5% of their mean and the barriers by 5% of theirs. In narrower gaps those were 1.3%, 7% and 27%, the last mostly in a few cases. Cross-sections typically moved under twofold, but at worst by over 10⁵ (in Ge). By the later, fuller set of those repeats, about one in nine distances between the minima, and one in seven Huang–Rhys factors, moved by 10% or more. Searching 26 crossings in all coordinates changed their barriers by about 20% of their mean, and lowered 5 by over 0.1 eV. In a small cell, VASP's HSE06 repeated 172 sums of the two relaxation energies to 0.3% of their mean in the wider gaps, and to 0.5% in the narrower. In one more it ended in another electronic state, and was 55% higher. A barrier that rests on an extended curve is rough. Searching 61 defects again, with three times the random moves, found a lower state at 7 of their 183 stable charges (4%).", "definitions": "Q is the mass-weighted distance along the straight line from the higher charge's minimum (x = 0) to the lower's (x = 1). A charge's relaxation energy is its energy at the other's structure above its own minimum. Its phonon energy is from the cell's curvature along Q about that minimum, and its Huang–Rhys factor counts the phonons in its relaxation. A barrier on the curves is the least classical energy at which the two states meet, with the carrier at its band's edge. Tunnelling or a crossing off the line can make a real activation energy far lower, and a repulsive centre's field adds to it. Marcus's is (released − λ)²/4λ, for the mean relaxation energy λ, where the two are within twofold. A capture is inverted if it releases more than the final charge's relaxation energy. Light's energies are vertical ones, between the level and that band's edge. They're given where they lie in the gap and both charges keep the carrier on the defect, and don't show that it glows. A width is at half height, for a Gaussian. It takes one vibration along the line for all those in the cell, and so is narrower than they would give wherever soft and stiff ones both take part. A cross-section is for direct capture by many phonons alone, into one final structure, and is the coefficient over √(3kT/m), with the density-of-states mass. It leaves out capture through excited or hydrogen-like states, other vibrations, Auger capture and light, so a real one can be far larger. The carrier is taken to be in its band, though many oxides trap holes by themselves. A host's atom between the sites, with an empty site beside it, has sometimes just swung aside by about 1 Å, with its bonds whole. A small v is a vacancy.", "notes_with_values_in_HSE06_unless_they_name_another_method": ["Some of these results are doubtful; see the notes after them."], "band_gap_eV": {"HSE06": 9.56, "DD-r²SCAN": 11.71, "HISS": 10.84, "r²SCAN": 8.56}, "level_above_valence_band_eV": {"HSE06": 8.38, "DD-r²SCAN": 9.51, "HISS": 9.09, "r²SCAN": 7.55}, "distance_between_the_minima_u½Å": {"HSE06": 2.05, "DD-r²SCAN": 2.11, "HISS": 2.1, "r²SCAN": 2.04}, "longest_move_of_an_atom_Å": {"HSE06": 0.49, "DD-r²SCAN": 0.53, "HISS": 0.52, "r²SCAN": 0.48}, "part_of_each_relaxation_energy_from_ions_beyond_the_cell_eV": 0.35, "states": [{"charge": -3, "net_spin_μB": 0, "structure_in_HSE06": "One B lies 0.84 Å from a 4-fold site of Be, with 1 O at 1.46 Å and 4 Be at 1.95 to 2.04 Å. Of the host's other atoms, these have drawn together: Be–Be from 2.69 to 2.15 Å, O–Be from 2.72 to 1.72 Å and Be–Be from 2.69 to 2.15 Å. Of the host's other atoms, these have drawn apart: O–Be from 1.64 to 2.69 Å and O–Be from 1.64 to 2.70 Å.", "relaxation_energy_eV": {"HSE06": 1.59, "DD-r²SCAN": 1.69, "HISS": 1.7, "r²SCAN": 1.54}, "phonon_energy_meV": {"HSE06": 62, "DD-r²SCAN": 66, "HISS": 67, "r²SCAN": 60}, "Huang_Rhys_factor": {"HSE06": 22.0, "DD-r²SCAN": 23.0, "HISS": 23.0, "r²SCAN": 22.0}}, {"charge": -4, "net_spin_μB": 1, "structure_in_HSE06": "One B lies 0.84 Å from a 4-fold site of O, with 1 O at 1.51 Å and 5 Be at 1.80 to 1.95 Å. Of the host's other atoms, these have drawn together: Be–Be from 2.69 to 2.12 Å, O–Be from 2.72 to 1.66 Å and Be–Be from 2.69 to 2.12 Å. Of the host's other atoms, these have drawn apart: O–Be from 1.64 to 2.72 Å, O–Be from 1.64 to 2.73 Å, Be–O from 1.65 to 2.25 Å and Be–O from 1.65 to 2.32 Å.", "relaxation_energy_eV": {"HSE06": 1.83, "DD-r²SCAN": 1.96, "HISS": 1.97, "r²SCAN": 1.79}, "phonon_energy_meV": {"HSE06": 66, "DD-r²SCAN": 69, "HISS": 70, "r²SCAN": 65}, "Huang_Rhys_factor": {"HSE06": 25.0, "DD-r²SCAN": 26.0, "HISS": 26.0, "r²SCAN": 25.0}}], "electron_capture": {"reaction": "B_Be(-3) + e⁻ → B_Be(-4)", "centre": "repulsive", "energy_released_eV": {"HSE06": 1.19, "DD-r²SCAN": 2.2, "HISS": 1.76, "r²SCAN": 1.01}, "barrier_on_the_curves_eV": {"HSE06": 0.07, "DD-r²SCAN": 0.01, "HISS": 0.01}, "Marcus's_barrier_eV": {"HSE06": 0.04, "DD-r²SCAN": 0.02, "HISS": 0.0, "r²SCAN": 0.07}, "emitted_light_eV": {"DD-r²SCAN": 0.24}, "absorbed_light_that_frees_the_carrier_eV": {"HSE06": 2.78, "DD-r²SCAN": 3.89, "HISS": 3.46, "r²SCAN": 2.55}, "doubts_on_the_cross_section": "A point charge overstates the repulsion of so heavy or weakly screened a carrier.", "direct_multiphonon_cross_section_at_300_K_cm²": {"HSE06": 3.1e-24, "DD-r²SCAN": 1.7e-23, "HISS": 1.8e-23, "r²SCAN": 1.2e-24}, "its_range_among_the_hybrids_in_decades": 0.8, "in_HSE06": {"coupling_eV_per_u½Å": 0.026, "coupling_taken_at": "B_Be(-4)", "Sommerfeld_factor_at_300_K": 6.6e-09, "coefficient_at_300_K_cm³_per_s": 4.7e-17, "cross_section_cm²": {"150 K": "under 1e-24", "450 K": 5.1e-23}, "its_activation_energy_near_300_K_eV": 0.19}}, "hole_capture": {"reaction": "B_Be(-4) + h⁺ → B_Be(-3)", "centre": "attractive", "energy_released_eV": {"HSE06": 8.38, "DD-r²SCAN": 9.51, "HISS": 9.09, "r²SCAN": 7.55}, "barrier_on_the_curves_eV": {"HSE06": "over 2.5", "DD-r²SCAN": "over 2.5", "HISS": "over 2.5", "r²SCAN": "over 2.5"}, "Marcus's_barrier_eV": {"HSE06": "over 2.5", "DD-r²SCAN": "over 2.5", "HISS": "over 2.5", "r²SCAN": "over 2.5"}, "emitted_light_eV": {"HSE06": 6.79, "DD-r²SCAN": 7.82, "HISS": 7.38, "r²SCAN": 6.0}, "its_width_at_0_K_eV": {"HSE06": 0.73, "DD-r²SCAN": 0.74, "HISS": 0.74, "r²SCAN": 0.73}, "absorbed_light_that_frees_the_carrier_eV": {"DD-r²SCAN": 11.48}, "doubts_on_the_cross_section": "In HSE06 the capture releases over three times its relaxation energy, where one vibration gives far too little, and other routes usually take over. An attractive centre often captures much faster through its hydrogen-like states.", "direct_multiphonon_cross_section_at_300_K_cm²": {"HSE06": "under 1e-24", "DD-r²SCAN": "under 1e-24", "HISS": "under 1e-24", "r²SCAN": "under 1e-24"}, "in_HSE06": {"coupling_eV_per_u½Å": 0.024, "coupling_taken_at": "B_Be(-3)", "Sommerfeld_factor_at_300_K": 88.0}}, "agreement_between_methods": {"the_level_lies": {"in the gap's upper half": "HSE06, DD-r²SCAN, HISS and r²SCAN"}, "the_lower_barrier_on_the_curves_is": {"the electron's": "HSE06, DD-r²SCAN, HISS and r²SCAN"}, "the_electron's_capture_is": {"not inverted": "HSE06, HISS and r²SCAN", "inverted": "DD-r²SCAN"}, "the_hole's_capture_is": {"inverted": "HSE06, DD-r²SCAN, HISS and r²SCAN"}, "range_of_λ_among_the_hybrids_as_percent_of_its_mean": 7}, "atoms_in_HSE06": {"orbital_that_takes_the_carrier": "By Löwdin's projections at x = 0.4 and one k-point, which can make like atoms differ, it has 69% on B1 (mostly p) and 6% on O1 (mostly p), and 0% on the half of the atoms that is furthest from the defect.", "bonds_and_near_distances_that_change_most_Å_from_-3_to_-4": ["Be5–O5 1.715 → 2.318", "Be5–B1 2.224 → 1.797", "Be4–B1 2.038 → 1.932", "Be3–B1 2.035 → 1.932", "Be6–O5 1.662 → 1.575", "O4–Be4 1.708 → 1.774"], "columns": "atom | place at x = 0, in Å from the defect's middle | move to x = 1, in Å | moments at x = 0 and 1, in μB | Bader charges likewise", "nearest_atoms": ["B1 | 0.00 0.00 0.00 | 0.00 0.07 -0.09 | 0.00 0.45 | -0.66 -1.42", "O1 | 0.00 1.14 -0.91 | 0.00 0.13 -0.11 | 0.00 0.10 | -1.77 -1.78", "Be1 | -1.86 -0.58 0.08 | 0.02 0.01 -0.05 | 0.00 0.04 | 1.70 1.70", "Be2 | 1.87 -0.57 0.08 | -0.03 0.01 -0.05 | 0.00 0.04 | 1.70 1.70", "Be3 | 1.36 1.51 -0.08 | -0.04 -0.03 0.01 | 0.00 0.03 | 1.74 1.73", "Be4 | -1.36 1.51 -0.09 | 0.04 -0.03 0.01 | 0.00 0.03 | 1.74 1.74", "Be5 | 0.00 0.71 2.11 | 0.00 -0.09 -0.48 | 0.00 0.07 | 1.75 1.72", "O2 | 1.50 -1.80 -0.77 | 0.08 -0.04 0.00 | 0.00 0.06 | -1.72 -1.74", "O3 | -1.51 -1.80 -0.77 | -0.07 -0.04 0.00 | 0.00 0.05 | -1.72 -1.74", "O4 | -1.37 3.13 -0.62 | -0.01 0.04 0.00 | 0.00 0.00 | -1.75 -1.75", "O5 | 0.00 0.81 3.82 | 0.00 -0.04 0.12 | 0.00 0.00 | -1.75 -1.74", "Be6 | 0.00 -0.85 3.93 | 0.00 0.05 -0.12 | 0.00 0.00 | 1.75 1.75"]}, "curves_in_HSE06": {"columns": "x | Q in u½Å | the cell's energy in eV above its own minimum, of B_Be(-3) | of B_Be(-4). Brackets mark a point that the curve leaves out, as one charge's electrons are changing their state there or before it, and a dash one that wasn't obtained.", "points": ["-0.78 | -1.61 | 2.684 | –", "-0.64 | -1.30 | 1.470 | (4.326)", "-0.47 | -0.96 | 0.655 | 3.273", "-0.31 | -0.63 | 0.235 | 2.495", "0.00 | 0.00 | 0.000 | 1.481", "0.20 | 0.41 | 0.064 | 0.999", "0.40 | 0.82 | 0.227 | 0.605", "0.60 | 1.23 | 0.469 | 0.293", "0.80 | 1.64 | 0.798 | 0.080", "1.00 | 2.05 | 1.239 | 0.000", "1.27 | 2.60 | 2.087 | 0.181", "1.48 | 3.04 | 3.030 | 0.632", "1.70 | 3.47 | 4.295 | 1.432", "1.90 | 3.90 | 5.931 | 2.638"]}, "host_crystal": {"primitive_cell_Å": ["2.6907 0.0000 0.0000", "-1.3454 2.3303 0.0000", "0.0000 0.0000 4.3706"], "supercell_matrix": [[-3, -5, 1], [-5, -3, -1], [4, 1, -2]], "nearest_image_Å": 12.5, "means_over_directions_in_r²SCAN": {"optical_permittivity": 2.96, "static_permittivity": 6.98, "mean_longitudinal_optical_phonon_meV": 137}, "masses_of_one_band_and_valley_in_HSE06": {"electron": {"density_of_states": 0.57, "harmonic_mean": 0.57}, "hole": {"density_of_states": 1.5, "harmonic_mean": 0.88}}}, "notes_on_the_results": {"notes_with_values_in_HSE06_unless_they_name_another_method": ["This B_Be(-3) lies 0.31 eV above the lowest that was found at that charge, and so is metastable. The level between the two charges' lowest states is at 8.68 eV from the valence band's edge.", "The search for starts, in HSE06 or r²SCAN, met a state a little under its own lowest B_Be(-4), at this charge or another, in which the host had rearranged further or another defect had formed. That state wasn't taken as a start.", "In HSE06, DD-r²SCAN, HISS and r²SCAN the charge correction of B_Be(-4) is large or fits poorly, so the level is less sure."]}, "run_times": ["HSE06 relaxation and search for lower electronic states in our DFT code, 4 runs (224 atoms): 17 to 26 s each on one H100.", "HSE06 in our DFT code: both charges' relaxations, the points of both curves, and the searches for lower electronic states (224 atoms): 136 s on one H100.", "HSE06 relaxation of the perfect supercell, and band edges in the primitive cell, in our DFT code (224 atoms): 22 s on one H100.", "HSE06 electron–phonon couplings with the band edges in our DFT code (224 atoms): 92 s on one H100.", "DD-r²SCAN in our DFT code: both charges' relaxations, the points of both curves, and the searches for lower electronic states (224 atoms): 278 s on one H100.", "DD-r²SCAN relaxation of the perfect supercell, and band edges in the primitive cell, in our DFT code (224 atoms): 14 s on one H100.", "HISS in our DFT code: both charges' relaxations, the points of both curves, and the searches for lower electronic states (224 atoms): 195 s on one H100.", "HISS relaxation of the perfect supercell, and band edges in the primitive cell, in our DFT code (224 atoms): 36 s on one H100.", "r²SCAN in our DFT code: both charges' relaxations, the points of both curves, and the searches for lower electronic states (224 atoms): 769 s on 32 vCPUs (Intel Xeon Platinum 8488C).", "r²SCAN relaxation of the perfect supercell, and band edges in the primitive cell, in our DFT code (224 atoms): 10 s on 32 vCPUs (AMD EPYC)."]}